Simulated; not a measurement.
{"formula": "SrSn2I6", "space_group": "C2/m", "property": "band gap", "method": {"name": "HSE06, without phonons or spin–orbit coupling, but for the values that name the coupling", "program": "dft", "known_error": "In our tests on 31 oxides and halides of Zn, Cd, Ga, In, Ge, Sn or Sb, HSE06's gap was nearly always narrower than the measured one, by 0.55 eV on average."}, "notes": ["HSE06's band edges were sought on its k-mesh, at points where the ground state's bands lie at or near their edges, and where its own levels pointed to a narrower gap. So a place that symmetry doesn't fix is usually taken from those bands, and is only rough.", "The change that spin–orbit coupling makes to the gap is from HSE06 made self-consistent with it.", "If this is a halide perovskite, its gap with the coupling is far too narrow: in our tests by 0.5 eV with germanium, and in static cubic cells by 1.1 to 2.1 with tin and 1.5 with lead.", "Coordinates of k are in the reciprocal axes of the conventional cell."], "values": {"band_gap_eV": 2.83, "gap_type": "indirect", "valence_top_at": "near k = (1.11, 0.11, −0.39)", "conduction_bottom_at": "zone-boundary point k = (1, 0, −0.5)", "least_direct_gap_eV": 2.88, "least_direct_gap_at": "zone-boundary point k = (1, 0, −0.5)", "band_gap_with_spin_orbit_eV": 2.67, "least_direct_gap_with_spin_orbit_eV": 2.71}, "structure": {"cell": {"a": 19.247, "b": 4.57, "c": 8.811, "beta": 99.65}, "sites": [["Sr", "2a", 0, 0, 0], ["Sn", "4i", 0.3317, 0, 0.6609], ["I", "4i", 0.1725, 0, 0.0878], ["I", "4i", 0.1644, 0, 0.5919], ["I", "4i", 0.4998, 0, 0.7368]], "relaxed_in": "r²SCAN+rVV10", "starting_structure": "a calculated one from the Alexandria database"}, "ground_state": {"method": "r²SCAN+rVV10", "program": "dft", "energy_above_hull_meV_per_atom": 8, "band_gap_eV": 2.44, "band_gap_with_spin_orbit_eV": 2.3, "magnetic_order": "none"}, "notes_on_the_results": {"notes": ["At their nearest, the two edges' k-points lie 0.18 Å⁻¹ apart."]}, "run_times": {"this_property": ["HSE06 single point with band energies, 2 runs (9 atoms): 15 s (10 k-points, bands at 3 k-points) and 25 s (30 k-points, bands at 6 k-points) on 16 vCPUs (Intel Xeon).", "HSE06+SOC single point with band energies (9 atoms, 10 k-points, bands at 3 k-points): 1.7 min on 16 vCPUs (Intel Xeon).", "Together these used 38 vCPU-minutes."]}}